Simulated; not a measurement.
{"formula": "Y3Ag4InS8", "space_group": "R-3m", "property": "spin–orbit splittings at the band edges", "method": {"name": "r²SCAN with spin–orbit coupling", "program": "dft", "known_error": "In our tests on 11 semiconductors with no atom heavier than tellurium, r²SCAN's split-off energies were typically 5% under the measured ones (in Carrier and Wei, arXiv:cond-mat/0403409), while its gaps are usually too narrow, and its spin splittings have had only one test against measurement (Sakano et al., arXiv:1205.3005)."}, "notes": ["The bands, and so the gap, were made self-consistent with spin–orbit coupling, with no atom moved.", "The crystal has an inversion, which with time reversal keeps every level twofold, so no band's spins are split.", "Coordinates of k are in the reciprocal axes of the conventional cell.", "The remaining notes are on the crystal's structure and ground state.", "r²SCAN+rVV10 puts Cu's and Ag's filled d levels too high, so such a compound's gap is typically 0.6 to 1.1 eV too narrow, and can close."], "structure": {"cell": {"a": 7.877, "c": 18.574}, "sites": [["Ag", "3a", 0, 0, 0], ["Ag", "9e", 0.5, 0, 0], ["Y", "9d", 0.5, 0, 0.5], ["In", "3b", 0, 0, 0.5], ["S", "6c", 0, 0, 0.2466], ["S", "18h", 0.1629, 0.8371, 0.5807]], "relaxed_in": "r²SCAN+rVV10", "starting_structure": "a calculated one from the Alexandria database"}, "values": {"r²SCAN_gap_without_the_coupling_eV": 0.14, "r²SCAN_gap_with_the_coupling_eV": 0.13, "valence_top_at": "zone-boundary point k = (0.5, 0, 0.5)", "conduction_bottom_at": "Γ", "valence_spin_splitting_meV": 0, "valence_spin_splitting_coefficient_α_eV_Å": 0, "conduction_spin_splitting_meV": 0, "conduction_spin_splitting_coefficient_α_eV_Å": 0}, "ground_state": {"method": "r²SCAN+rVV10", "program": "dft", "energy_above_hull_meV_per_atom": 43, "magnetic_order": "none"}, "notes_on_the_results": {"notes": ["Without the coupling, neither edge is a threefold level that lies clear of the other bands, so no split-off energy is given.", "The remaining notes are on the crystal's structure and ground state.", "The crystal's relaxation began in space group C2/m with 16 atoms in the primitive cell, and ended within 0.03 Å of the higher symmetry of space group R-3m."]}, "run_times": {"this_property": ["r²SCAN single point (16 atoms, 3×3×3 k-mesh): 14 s on 4 vCPUs (AMD EPYC).", "r²SCAN single point (16 atoms, 5×5×5 k-mesh): 12 s on 16 vCPUs (AMD EPYC).", "r²SCAN single point with band energies, 2 runs (16 atoms, 4×4×4 k-mesh): 15 s (bands at 60 k-points) and 19 s (bands at 135 k-points) on 16 vCPUs (AMD EPYC).", "r²SCAN single point with band energies (16 atoms, 4×4×4 k-mesh, bands at 5 k-points): 14 s on 4 vCPUs (AMD EPYC).", "r²SCAN+SOC single point with band energies (16 atoms, 48 k-points, with a search for the band edges over many further k-points): 29 s on 16 vCPUs (AMD EPYC).", "Together these used 22 vCPU-minutes."]}}